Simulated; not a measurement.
{"material": "amorphous Ge₉Se₈₀S₁₁", "family": "selector and phase-change alloys", "design": {"base": "Se", "second": "S", "second_percent": 11, "third": "Ge", "third_percent": 9, "fourth": null, "fourth_percent": 0}, "nominal_atomic_percent": {"Ge": 9.0, "S": 11.0, "Se": 80.0}, "method": "A learned potential (a NEP) cooled 6 melts of about 100 atoms (starting temperature 1200 K) at 0.7 K/ps, under 0.3 GPa, and another, PET-MAD, annealed them. r²SCAN+rVV10 then relaxed each glass's atoms and volume at 0 K. The melts were cooled under a load, which was chosen to bring six trial glasses near their measured densities. So fast a quench leaves more disorder than a real glass has, and the composition may really crystallise or unmix. VASP then calculated the cells in r²SCAN+rVV10 at one k-point, without spin. A cell counts as relaxed if no force is over 0.15 eV/Å. A learned potential proposes how the ions follow a strain or a field, and directions in which it slides are pinned. That can leave one cell's modulus a fifth too high. The moduli are Voigt's averages, an upper bound. Neighbours are counted within 0.4 Å of the sum of their covalent radii but not across four-membered rings, and their means are over the atoms. The mean bond length averages each kind of bond's median. The formation energy is from the elements' crystals and molecules, whose runs had their own cutoff and k-meshes, with no correction. The electrons' responses are plain r²SCAN's. The spectrum is of independent electrons on a finer mesh, with the empty bands raised by HSE06's shift. Tauc's line is fitted where α is 100,000 to 400,000 per cm. The index is at 1550 nm, from that spectrum alone. The index leaves out the defects' absorption, below the Tauc gap or under 0.25 eV in r²SCAN. A nearly gapless cell's index can be a fifth from the others'.", "check_against_measurements": {"summary": "Against measurements on chalcogenide films and glasses, this method's mean error, and its root-mean-square error in a change, were: density 3% low and 4% (32 cases, and 1 with no value); Young's modulus 14% low and 20% (32 cases); index 7% high and 11% (18 cases); dielectric constant κ 4% high and 24% (8 cases, and 2 with no value); Tauc gap 22% low and 29% (27 cases). Over amorphous materials of all sorts, they were 1% high and 2% for 50 bond lengths, and 1% high and 13% for 53 coordination numbers. Between like materials the Tauc gap did no better than predicting no change. There were too few cases to judge dielectric constant κ. No formation energy or thermal conductivity was compared.", "properties": {"density": {"bar": "met", "least_change_taken_as_resolved": "10%"}, "Young's modulus": {"bar": "missed, with an error in a change of 20%, against a bar of 13% and 44% for predicting no change", "least_change_taken_as_resolved": "22%"}, "refractive index": {"bar": "missed, with an error in a change of 11%, against a bar of 3.5% and 22% for predicting no change", "least_change_taken_as_resolved": "13%"}, "mean bond length": {"bar": "missed, with an error in a change of 2.7% among films, against a bar of 2% and 22% for predicting no change", "least_change_taken_as_resolved": "4%"}, "mean coordination number": {"bar": "missed, with an error in a change of 13% (15% among films), against a bar of 10% and 69% for predicting no change", "least_change_taken_as_resolved": "17%"}}, "failed": {"Tauc gap, between like materials": "an error in a change of 29%, against a bar of 9% and 24% for predicting no change"}}, "remarks": ["Tauc's line is fitted to the cells' mean r²SCAN spectrum of independent electrons, raised by that much, where α is 100,000 to 400,000 cm⁻¹."], "density_g_per_cm3": {"mean": 3.979, "standard_error": 0.012, "cells": 6}, "youngs_modulus_gpa": {"mean": 11.59, "standard_error": 0.425, "cells": 6}, "refractive_index": {"mean": 2.497, "standard_error": 0.026, "cells": 4}, "static_dielectric_constant": {"mean": 7.977, "standard_error": 0.793, "cells": 4}, "tauc_gap_ev": {"mean": 1.643, "standard_error": 0.037, "cells": 4}, "mean_coordination": {"mean": 2.187, "standard_error": 0.004, "cells": 6}, "mean_bond_length_angstrom": {"mean": 2.336, "standard_error": 0.001, "cells": 6}, "formation_energy_ev_per_atom": {"mean": 0.009, "standard_error": 0.003, "cells": 6}, "reuss_lower_bound_on_youngs_modulus_gpa": 10.077, "neighbours": {"Ge": {"S": {"number": 0.722, "median_distance_angstrom": 2.251}, "Se": {"number": 3.278, "median_distance_angstrom": 2.386}}, "S": {"Ge": {"number": 0.591, "median_distance_angstrom": 2.251}, "S": {"number": 0.091, "median_distance_angstrom": 2.055}, "Se": {"number": 1.318, "median_distance_angstrom": 2.211}}, "Se": {"Ge": {"number": 0.369, "median_distance_angstrom": 2.386}, "S": {"number": 0.181, "median_distance_angstrom": 2.211}, "Se": {"number": 1.458, "median_distance_angstrom": 2.353}}}, "spectrum": {"note": "Near and below the gap it includes the defect states that so fast a quench leaves.", "photon_energy_ev": [0.6, 1.1, 1.6, 2.1, 2.6, 3.1, 3.6, 4.1, 4.6], "epsilon_2": [0.0, 0.0, 0.156, 0.701, 3.617, 5.642, 6.649, 7.065, 6.345]}, "notes_on_the_results": {"remarks": ["HSE06's highest filled and lowest empty levels at Γ, which may be a defect's, lie 1.96, 1.24, 2.01, 2.12 eV apart in the cells. It puts the six levels on each side of the gap 0.63 eV further apart, on average, than r²SCAN does.", "The cells' own indices are 2.473, 2.574, 2.474, 2.464, and those cells' mean density is 3.973 g/cm³."]}, "run_times": ["melt and quench on a learned NEP in LAMMPS, and an anneal on PET-MAD-S 1.6, 6 runs (100 atoms): 1,075 to 1,105 s each on 4 vCPUs (AMD EPYC).", "r²SCAN+rVV10 relaxation in VASP, 6 runs (100 atoms): 767 to 5,186 s each on 16 vCPUs (AMD EPYC).", "r²SCAN response to a field in VASP, 4 runs (100 atoms): 1,126 to 3,431 s each on 16 vCPUs (AMD EPYC, Intel Xeon).", "r²SCAN+rVV10 force constants in VASP, 4 runs (100 atoms): 604 to 859 s each on 16 vCPUs (AMD EPYC, Intel Xeon).", "r²SCAN+rVV10 elastic constants in VASP, 6 runs (100 atoms): 1,054 to 2,179 s each on 16 vCPUs (AMD EPYC).", "HSE06 levels in VASP, 4 runs (100 atoms): 196 to 338 s each on 16 vCPUs (AMD EPYC, Intel Xeon).", "r²SCAN optical spectrum in VASP, 4 runs (100 atoms): 579 to 848 s each on 16 vCPUs (AMD EPYC)."]}